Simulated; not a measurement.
{"formula": "K2PdCl6", "space_group": "Fm-3m", "property": "large polarons", "method": {"name": "r²SCAN, by Fröhlich's model and Feynman's solution of it, from the band masses, the Born charges and the vibrations at Γ", "program": "dft", "known_error": "In our tests on six simple semiconductors and halides, the electrons' coupling lay within 20% of the value that follows from measurements in five (listed by Devreese, arXiv:cond-mat/0004497) and was half of it in CuCl (whose measured phonon we took from memory), and holes, edges of d or f bands and compounds of Pb, Bi or Po weren't tested."}, "notes": ["Masses are in electron masses, at the polar phonons' energy from each band edge, and α is the Fröhlich coupling. The model leaves out short-range forces, which can trap a carrier whatever its α.", "The remaining notes are on the crystal's structure and ground state.", "In our tests on compounds of Rh, Ir, Pd, Pt or Au with oxygen or a halogen, the gap in r²SCAN was typically 30 to 50% narrower than HSE06's, which may itself be too wide."], "caution": "Some of these results are doubtful; see the notes after them.", "structure": {"cell": {"a": 9.758}, "sites": [["K", "8c", 0.25, 0.25, 0.25], ["Pd", "4a", 0, 0, 0], ["Cl", "24e", 0.2385, 0, 0]], "relaxed_in": "r²SCAN", "starting_structure": "a measured one from the Crystallography Open Database"}, "values": {"electron_frohlich_coupling": null, "electron_polaron_binding_meV": null, "electron_polaron_mass_m_e": null, "hole_frohlich_coupling": null, "hole_polaron_binding_meV": null, "hole_polaron_mass_m_e": null, "mean_longitudinal_polar_phonon_meV": null}, "ground_state": {"method": "r²SCAN", "program": "dft", "energy_above_hull_meV_per_atom": 0, "magnetic_order": "none"}, "notes_on_the_results": {"notes": ["A vibration at Γ is too near zero to tell whether the crystal would distort. It lies at 13i cm⁻¹, and its kinetic energy is 100% Cl.", "ε∞ is 3.61. What follows is for the undistorted crystal, and leaves out any vibration that stays imaginary with the long wave's own field. By the others, 1/ε∞ − 1/ε₀, as a mean over directions, is 0.145. The longitudinal polar modes that screen most lie between 13 and 44 meV. One mean stands for them only roughly. Of all this, only ε∞ counts as a value.", "Electrons, at X: the conductivity mass is 0.66, and α uses ⟨√m⟩² = 0.66. Summed over the polar modes, α is 3.62, and with a mean phonon of 15 meV the length √(ħ/2mω) is 19.6 Å. The polaron is bound by 57.3 meV, and its mass is 1.5. None of these numbers for the electrons counts as a value, since the crystal may distort.", "Holes, at Γ: the conductivity mass is 1.8, and α uses ⟨√m⟩² = 2.0, over 3 bands. Summed over the polar modes, α is 6.33, and with a mean phonon of 15 meV the length √(ħ/2mω) is 11.2 Å. The polaron is bound by 108 meV, and its mass is 23. The bands' mixing, which is left out, would make the polaron heavier. By direction and band, the masses run from about 0.98 to 19 or more, so one mass stands for them only roughly. The polaron's binding and mass are unsure, since so strongly coupled a carrier may well trap itself and hop, which a large polaron's model doesn't describe. At 0.64 Å⁻¹ from this edge the band is still within 0.03 eV of it, where even the heaviest fitted mass would put it 0.08 eV away. So the band is flatter along that way than the model takes it to be, or has another valley there, and these carriers' values are rough. None of these numbers for the holes counts as a value, since the crystal may distort.", "With so narrow a calculated gap, ε∞ and a light band's mass can be far off, and the polarons' values with them."]}, "run_times": {"this_property": ["r²SCAN DFPT Γ-point phonons, permittivity and Born charges with their ground state (9 atoms, 5×5×5 k-mesh, further k-points of its own for the field's response): 22 s on 16 vCPUs (AMD EPYC).", "r²SCAN single point with band energies, 2 runs (9 atoms, 4×4×4 k-mesh): 11 s (bands at 49 k-points) and 14 s (bands at 56 k-points) on 4 vCPUs (AMD EPYC).", "Together these used 7.5 vCPU-minutes."]}}